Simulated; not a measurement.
{"formula": "La2O2Se", "space_group": "P-3m1", "property": "point defect", "of": {"defect": "N on Se's site"}, "method": {"name": "HSE06 supercell at one k-point, with the atoms held where r²SCAN left them after a search in PBEsol, and corrected for its size", "program": "VASP 6.6.1, with our DFT code for the band gap and the permittivities, and pydefect 0.10.1 for the correction", "known_error": "Only two deep acceptors' levels were checked, which were 0.06 and 0.13 eV deeper than measured."}, "notes": ["Charges from +1 to −1 were calculated, in a supercell of 50 atoms whose images lie 10.1 Å apart. There, at one mean-value k-point, away from Γ, VASP relaxed eleven defect structures with PBEsol, and then, with r²SCAN, the best at each charge that the defect held. A relaxation stops, often at its first step in the second functional, once it is predicted to gain under 4 meV more in the first or 8 meV in the second, and that gain is counted. One that runs out of steps may have up to 50 meV left. The size correction (after Kumagai and Oba) uses a static permittivity of 15.7 to 16.2 by axis.", "Each charge's spin was chosen at a k-point that splits degenerate levels, and in PBEsol unless another came close there, so a higher one may be the true one. Only the nearest neighbours are listed, so longer bonds may be left out.", "The remaining notes are on the crystal's structure and ground state.", "The gap in r²SCAN is typically 20 to 30% too narrow, by our tests."], "caution": "Some of these results are doubtful; see the notes after them.", "structure": {"cell": {"a": 4.093, "c": 7.172}, "sites": [["La", "2d", "1/3", "2/3", 0.2885], ["O", "2d", "1/3", "2/3", 0.6236], ["Se", "1a", 0, 0, 0]], "relaxed_in": "r²SCAN", "starting_structure": "a measured one from the Crystallography Open Database"}, "values": {"host_band_gap_eV": 3.38, "stable_charges": [1, 0, -1], "transition_levels": [{"charges": "+1/0", "above_valence_band_eV": 0.86, "below_conduction_band_eV": 2.52}, {"charges": "0/-1", "above_valence_band_eV": 1.08, "below_conduction_band_eV": 2.3}]}, "ground_state": {"method": "r²SCAN", "program": "our DFT code", "energy_above_hull_meV_per_atom": 0, "magnetic_order": "none"}, "notes_on_the_results": {"notes": ["VASP then ran HSE06 on three of the defect's structures and on the perfect cell, with the atoms held. Those are the states that were stable in r²SCAN or might become so, and the hybrid hasn't tested any other charge. The valence-band top is the perfect cell's highest level, moved by r²SCAN's step from its k-point to the true top, and the gap of 3.4 eV is HSE06's by our DFT code.", "As the Fermi level rises through the gap, the defect's charge goes from +1 to 0, then −1. (+1/0) lies 0.86 eV above the valence-band top and 2.52 eV below the conduction-band bottom. (0/−1) lies 1.08 eV above the valence-band top and 2.30 eV below the conduction-band bottom.", "Counting from the valence-band top, the study from r²SCAN's energies, in the same gap, has (+1/0) at 0.71 eV; (0/−1) at 1.05 eV.", "At a charge of −1, it has 3 La at 2.36 Å and 3 O at 3.08 Å, where Se had 6 La at 3.14 Å and 6 O at 3.59 Å (of which 3 La are now 3.81 Å away and 3 O are now 4.20 to 4.24 Å away), and lies 0.9 Å off the site. At a charge of 0, with one unpaired electron and 84% of the atoms' spin on one N, it has 3 La at 2.48 to 2.60 Å and 3 O at 3.13 Å, where Se had 6 La at 3.14 Å and 6 O at 3.59 Å (of which 3 La are now 3.68 to 3.74 Å away and 3 O are now 4.10 to 4.13 Å away), and lies 0.8 Å off the site. At a charge of +1, with two unpaired electrons and 93% of the atoms' spin on one N, it has 6 La at 3.13 to 3.22 Å and 6 O at 3.53 to 3.59 Å, where Se had 6 La at 3.14 Å and 6 O at 3.59 Å.", "Much of the conduction-band bottom lies on La, whose 4f levels r²SCAN misplaces, so the defect's levels are less sure than usual.", "The charge 0 is stable by only 0.11 eV, which is within this method's error, so it may not be stable at all. HSE06 often makes so wide a gap too narrow, by a few tenths of an eV or, in the widest, by over 2 eV, so levels may lie further from one edge or both than is given, and one just inside the true gap may be missed."]}, "run_times": {"this_property": ["Our DFT code, r²SCAN single point (5 atoms, 144 k-points): 4 s on 4 vCPUs (Intel Xeon 6975P-C).", "Our DFT code, HSE06 single point (5 atoms, 144 k-points): 18 s on 16 vCPUs (AMD EPYC).", "Our DFT code, r²SCAN single point with band energies (5 atoms, 196 k-points, bands at 4 k-points): 6 s on 4 vCPUs (Intel Xeon Platinum 8375C).", "Our DFT code, r²SCAN DFPT Γ-point phonons, permittivity and Born charges with their ground state (5 atoms, 196 k-points, further k-points of its own for the field's response): 12 s on 16 vCPUs (AMD EPYC).", "pydefect, finite-size charge corrections, 11 runs: 2 to 4 s each on 4 vCPUs, summing to 25 s.", "Its runs, timed or not, include those on the perfect crystal, and the semilocal search for the defect's structures."]}}